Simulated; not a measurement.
{"formula": "V4MnRu", "space_group": "P4/mmm", "property": "electric field gradients and quadrupole couplings", "method": {"name": "r²SCAN", "program": "dft", "known_error": "In our tests on 74 crystals, none a known magnet or with a U, 83 quadrupole couplings lay typically 10% from the measured ones, but small ones can be far off, and in four salts with nearly degenerate d orbitals Fe's Mössbauer splittings were mostly 1.6 to 3 times too large."}, "notes": ["The gradients are for atoms at rest. Vzz is the tensor's principal value of largest size. A coupling is the size of eQVzz/h, for the isotope's tabulated quadrupole moment Q (Stone, IAEA, INDC(NDS)-0833, 2021). A site's number counts its element's sites in the structure's order.", "The gradients are those of the magnetic state, whose order, uneven filling of the orbitals or slight distortion can give a site a gradient or an asymmetry that the structure's symmetry forbids. Where it makes a site's atoms differ, the largest is given. An NQR line leaves out the hyperfine field of that order, which would split it.", "The remaining notes are on the crystal's structure and ground state.", "r²SCAN can give a metal moments that are too large, or that the real one lacks, and can choose the wrong order."], "caution": "Some of these results are doubtful; see the notes after them.", "values": {"sites": {"V1": {"Vzz_1e21_V_per_m2": 0.66, "asymmetry": 0.0, "Vzz_axis": "along c", "isotope": "51V", "quadrupole_coupling_size_MHz": 0.827, "highest_NQR_line_MHz": 0.177}, "V2": {"Vzz_1e21_V_per_m2": 1.21, "asymmetry": 0.0, "Vzz_axis": "along c", "isotope": "51V", "quadrupole_coupling_size_MHz": 1.53, "highest_NQR_line_MHz": 0.327}, "Mn": {"Vzz_1e21_V_per_m2": -1.56, "asymmetry": 0.0, "isotope": "55Mn", "quadrupole_coupling_size_MHz": 12.5, "highest_NQR_line_MHz": 3.74}, "Ru": {"Vzz_1e21_V_per_m2": -2.96, "asymmetry": 0.0, "isotope": "101Ru", "quadrupole_coupling_size_MHz": 32.9, "highest_NQR_line_MHz": 9.88}}}, "structure": {"cell": {"a": 2.956, "c": 8.99}, "sites": [["V", "2g", 0, 0, 0.3306], ["V", "2h", 0.5, 0.5, 0.1639], ["Mn", "1a", 0, 0, 0], ["Ru", "1d", 0.5, 0.5, 0.5]], "relaxed_in": "r²SCAN", "starting_structure": "a calculated one from the Open Quantum Materials Database"}, "ground_state": {"method": "r²SCAN", "program": "dft", "energy_above_hull_meV_per_atom": 27, "magnetic_order": "antiferromagnetic"}, "notes_on_the_results": {"notes": ["By Löwdin's projections, V1's d orbitals hold 3.93 electrons, and dxy + dx²−y² − (dxz + dyz)/2 − dz² is −0.02, with z along the axis of Vzz; V2's d orbitals hold 3.98 electrons, and dxy + dx²−y² − (dxz + dyz)/2 − dz² is −0.01, with z along the axis of Vzz. These counts move charge from anions to cations, so they compare only between sites with like neighbours, and to about 0.03 electron. A positive imbalance makes Vzz more positive, but uneven p orbitals, which aren't counted, often outweigh it.", "At Mn and Ru, a coarser mesh of k-points may change the gradient by up to a quarter, or by 0.04 × 10²¹ V/m² where it is small."]}, "run_times": {"this_property": ["r²SCAN single point with electric field gradients, 2 runs (12 atoms, spin-polarised): 41 s (576 k-points) and 66 s (1,350 k-points) on 16 vCPUs (AMD EPYC).", "r²SCAN single point (12 atoms, 576 k-points, spin-polarised): 36 s on 16 vCPUs (AMD EPYC).", "Together these used 38 vCPU-minutes."]}}